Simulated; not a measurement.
{"formula": "Sr2Cu2TeSeF2", "space_group": "P4mm", "property": "effective masses", "method": {"name": "r²SCAN without spin–orbit coupling or phonons, as the bare bands' conductivity masses, averaged over each edge's carriers at 300 K", "program": "The DFT code and BoltzTraP2 26.3.1", "known_error": "In our tests against HSE06 with spin–orbit coupling, r²SCAN's mean masses were 8% off for the electrons of 12 semiconductors and 13% off for the holes of nine, which were mostly too light."}, "notes": ["A carrier's mass is the harmonic mean over directions.", "The distance to the next band is the least at one k-point, among the states within 0.1 eV of the edge.", "Spin–orbit coupling on its heavy atoms can change the masses markedly.", "Spin–orbit coupling splits a degenerate valence top, and can make the holes' density-of-states mass lighter.", "Values are capped at 50 mₑ. A heavier mass is only rough, and the interpolation's noise can make it far too light.", "The remaining notes are on the crystal's structure and ground state.", "r²SCAN puts Cu's and Ag's filled d levels too high, so such a compound's gap is typically 0.6 to 1.1 eV too narrow, and can close.", "With spin–orbit coupling a gap in r²SCAN is usually too narrow, so it needn't be nearer the real one than the gap without."], "structure": {"cell": {"a": 4.143, "c": 9.048}, "sites": [["Sr", "1a", 0, 0, 0], ["Sr", "1b", 0.5, 0.5, 0.3057], ["Cu", "2c", 0.5, 0, 0.6789], ["Te", "1a", 0, 0, 0.4965], ["Se", "1b", 0.5, 0.5, 0.8386], ["F", "2c", 0.5, 0, 0.1547]], "relaxed_in": "r²SCAN", "starting_structure": "a calculated one from the Open Quantum Materials Database"}, "values": {"electron_mass_mₑ": 0.34, "electron_masses_by_direction_mₑ": {"in the ab plane": 0.3, "along c": 0.45}, "electron_density_of_states_mass_mₑ": 0.33, "effective_density_of_conduction_states_at_300_K_per_cm3": 4.7e+18, "conduction_bottom_at": "Γ", "distance_to_the_next_conduction_band_eV": 0.37, "hole_mass_mₑ": 0.81, "hole_masses_by_direction_mₑ": {"in the ab plane": 0.54, "along c": "over 50"}, "hole_density_of_states_mass_mₑ": 3.8, "effective_density_of_valence_states_at_300_K_per_cm3": 1.8e+20, "valence_top_at": "Γ", "distance_to_the_next_valence_band_eV": 0.0}, "ground_state": {"method": "r²SCAN", "program": "dft", "energy_above_hull_meV_per_atom": 31, "magnetic_order": "none"}, "notes_on_the_results": {"notes": ["Holes, whose edge lies at Γ: 0.54 mₑ in the ab plane and 130 along c, with a harmonic mean of 0.81. Their density-of-states mass, with all bands and valleys, is 3.77 mₑ. Two bands meet at the edge."]}, "run_times": {"this_property": ["r²SCAN single point with band energies, 3 runs (8 atoms, 64 k-points): from 10 s (bands at 1 k-point) to 25 s (bands at 132 k-points) on 4 vCPUs (AMD EPYC), summing to 51 s.", "r²SCAN single point with band energies, 4 runs (8 atoms, 64 k-points): from 13 s (bands at 320 k-points) to 17 s (bands at 250 k-points) on 16 vCPUs (AMD EPYC), summing to 60 s.", "BoltzTraP2, band interpolation and Boltzmann transport (8 atoms, 4 bands, 660 irreducible k-points): 29 s on 4 vCPUs (AMD EPYC).", "Together these used 21 vCPU-minutes."]}}